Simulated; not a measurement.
{"formula": "CsAuTe", "space_group": "Pmma", "property": "spin–orbit splittings at the band edges", "method": {"name": "r²SCAN with spin–orbit coupling", "program": "dft", "known_error": "In our tests on 11 semiconductors with no atom heavier than tellurium, r²SCAN's split-off energies were typically 5% under the measured ones (in Carrier and Wei, arXiv:cond-mat/0403409), while its gaps are usually too narrow, and its spin splittings have had only one test against measurement (Sakano et al., arXiv:1205.3005)."}, "notes": ["The bands, and so the gap, were made self-consistent with spin–orbit coupling, with no atom moved.", "The crystal has an inversion, which with time reversal keeps every level twofold, so no band's spins are split.", "The remaining notes are on the crystal's structure and ground state.", "The gap in r²SCAN+rVV10 is typically 20 to 30% too narrow, by our tests.", "With spin–orbit coupling a gap in r²SCAN+rVV10 is usually too narrow, so it needn't be nearer the real one than the gap without."], "caution": "The crystal's structure or ground state is in some doubt; see the notes after the results.", "values": {"r²SCAN_gap_without_the_coupling_eV": 1.44, "r²SCAN_gap_with_the_coupling_eV": 1.31, "valence_top_at": "Γ", "conduction_bottom_at": "Γ", "valence_spin_splitting_meV": 0, "valence_spin_splitting_coefficient_α_eV_Å": 0, "conduction_spin_splitting_meV": 0, "conduction_spin_splitting_coefficient_α_eV_Å": 0}, "structure": {"cell": {"a": 6.049, "b": 5.32, "c": 7.251}, "sites": [["Cs", "2e", 0.25, 0, 0.2883], ["Au", "2b", 0, 0.5, 0], ["Te", "2f", 0.25, 0.5, 0.7054]], "relaxed_in": "r²SCAN+rVV10", "starting_structure": "a calculated one from the Materials Project"}, "ground_state": {"method": "r²SCAN+rVV10", "program": "dft", "energy_above_hull_meV_per_atom": 0, "magnetic_order": "none"}, "notes_on_the_results": {"notes": ["Without the coupling, neither edge is a threefold level that lies clear of the other bands, so no split-off energy is given.", "The remaining notes are on the crystal's structure and ground state.", "The crystal's relaxation moved far from the starting structure.", "Learned potentials relaxed some other structures of this formula and put them higher, and DFT didn't calculate them, so one may still be lower."]}, "run_times": {"this_property": ["r²SCAN single point, 2 runs (6 atoms): 8 s (48 k-points) and 13 s (180 k-points) on 4 vCPUs (AMD EPYC).", "r²SCAN single point with band energies, 2 runs (6 atoms, 48 k-points): 7 s (bands at 4 k-points) and 15 s (bands at 72 k-points) on 4 vCPUs (AMD EPYC).", "r²SCAN+SOC single point with band energies (6 atoms, 48 k-points, with a search for the band edges over many further k-points): 10 s on 16 vCPUs (AMD EPYC).", "Together these used 5.5 vCPU-minutes."]}}